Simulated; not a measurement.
{"formula": "TiAu", "space_group": "P4/nmm", "property": "relaxed structure and ground state", "method": {"name": "r²SCAN+D3", "program": "dft", "in_general": "The crystal is relaxed with density functional theory in a plane-wave PAW code, using r²SCAN+D3, with spin. That is r²SCAN, a meta-GGA functional, with the D3(BJ) correction for dispersion forces. DFT starts from a learned potential's guess (PET-MAD or PET-OMat) where that lies near the starting structure, and from the starting structure too where the guess goes far. A few collinear magnetic orders are tried wherever a moment survives, and the relaxation keeps the starting symmetry unless such an order lowers it. All this is at 0 K, for perfectly ordered crystals, without zero-point energy, spin–orbit coupling or a Hubbard U. D3 adds an attraction between pairs of atoms, whose strength goes by their elements and their numbers of neighbours. It is used with Becke–Johnson damping and without its three-body term. D4 has one, but its pair terms differ too, since they depend on charges and have other fitted numbers. In the binding between layers, chains or molecules, that difference outweighed the triples in about half of 38 crystals that we compared. For some elements the pairs' strength can change abruptly with the number of neighbours, which put steps of up to 75 meV per atom in the energies of their measured crystals as we scaled the cells. Such steps turned up with Cr, Mn, Fe, Co, Ni, Ge, Mo, Tc, Ru, Pd, In, Sn, W, Re, Tl and Pb, though seldom with some of them."}, "values": {"volume_Å3_per_atom": 16.52, "density_g_per_cm3": 12.31, "formation_energy_eV_per_atom": -0.478, "band_gap_eV": 0.0, "magnetic_order": "none"}, "structure": {"origin_choice": 2, "cell": {"a": 3.305, "c": 6.049}, "sites": [["Ti", "2c", 0.25, 0.25, 0.1355], ["Au", "2c", 0.25, 0.25, 0.6393]], "relaxed_in": "r²SCAN+D3", "starting_structure": "a calculated one from the Materials Project", "before_relaxation": {"space_group": "P4/nmm", "origin_choice": 2, "cell": {"a": 3.322, "c": 6.103}, "sites": [["Ti", "2c", 0.25, 0.25, 0.1355], ["Au", "2c", 0.25, 0.25, 0.6397]]}}, "notes_on_the_results": {"notes": ["Relaxed TiAu: space group P4/nmm, 4 atoms in the primitive cell, 16.52 Å³ per atom, 12.31 g/cm³", "Neighbours: Ti has 6 Au (4 at 2.71, 1 at 3.00 and 1 at 3.05 Å) and 8 Ti (4 at 2.85 and 4 at 3.30 Å). Au has 6 Ti (4 at 2.71, 1 at 3.00 and 1 at 3.05 Å) and 4 Au at 2.88 Å.", "Formation energy: −0.478 eV per atom, from ω-Ti (space group P6/mmm; r²SCAN+D3 puts this form 22 meV per atom lower than hcp Ti) and fcc Au (space group Fm-3m).", "Magnetism: no moments. No lower state came from starting with parallel spins.", "Band gap (r²SCAN+D3): none, so it is a metal. The density of states at the Fermi level, averaged over about 0.1 eV, is 0.49 per eV per atom."]}, "run_times": {"this_calculation": ["r²SCAN+D3 single point, 4 runs (4 atoms): from 5 s (486 k-points, light settings) to 7 s (486 k-points, spin-polarised, light settings) on 4 vCPUs (AMD EPYC), summing to 23 s.", "r²SCAN+D3 relaxation (4 atoms, 512 k-points, 6 steps): 8 s on 4 vCPUs (AMD EPYC).", "r²SCAN+D3 relaxation (4 atoms, 3,150 k-points, 6 steps): 7 s on 16 vCPUs (AMD EPYC).", "r²SCAN+D3 single point with band energies (4 atoms, 648 k-points, bands at 288 k-points): 6 s on 4 vCPUs (AMD EPYC).", "s-dftd3, D3 dispersion energies at several volumes (4 atoms): 1 s on 4 vCPUs (AMD EPYC).", "Together these used 4.4 vCPU-minutes."]}}